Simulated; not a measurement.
{"formula": "SrZn2As2", "space_group": "P-3m1", "property": "point defect", "of": {"defect": "O on As's site"}, "method": {"name": "HSE06 supercell at one k-point, with the atoms held where r²SCAN left them after a search in PBEsol, and corrected for its size", "program": "VASP 6.6.1, with our DFT code for the band gap and the permittivities, our DFT code for the step to the valence-band top, and pydefect 0.10.1 for the correction", "known_error": "Twenty donors' levels were 0.13 eV from measured ones on average, but the eight deeper than 0.1 eV were 0.3 off and the worst 1.2. Any check of this hybrid's levels against measurement, here or in the notes, used r²SCAN's step from the supercell's highest filled level to the valence-band top. None was repeated with the hybrid's own step, which is used here. That step is calculated in our DFT code, and is taken to be the same in VASP."}, "notes": ["Charges from +1 to −3 were calculated, in a supercell of 50 atoms whose images lie 10.3 Å apart. There, at one mean-value k-point, away from Γ, VASP relaxed 20 defect structures with PBEsol, and then, with r²SCAN, the best at each charge that the defect held. A relaxation stops, often at its first step in the second functional, once it is predicted to gain under 4 meV more in the first or 8 meV in the second, and that gain is counted. One that runs out of steps may have up to 50 meV left. The size correction (after Kumagai and Oba) uses a static permittivity of 17 to 20 by axis.", "Only the nearest neighbours are listed, so longer bonds may be left out."], "caution": "Some of these results are doubtful; see the notes after them.", "structure": {"cell": {"a": 4.214, "c": 7.271}, "sites": [["Sr", "1a", 0, 0, 0], ["Zn", "2d", "1/3", "2/3", 0.3713], ["As", "2d", "1/3", "2/3", 0.7278]], "relaxed_in": "r²SCAN", "starting_structure": "a calculated one from the Materials Project"}, "values": {"host_band_gap_eV": 1.14, "stable_charges": [1, -1, -2], "transition_levels": [{"charges": "+1/-1", "above_valence_band_eV": 0.61, "below_conduction_band_eV": 0.54}, {"charges": "-1/-2", "above_valence_band_eV": 1.06, "below_conduction_band_eV": 0.09}]}, "ground_state": {"method": "r²SCAN", "program": "our DFT code", "energy_above_hull_meV_per_atom": 0, "magnetic_order": "none"}, "notes_on_the_results": {"notes": ["VASP then ran HSE06 on five of the defect's structures and on the perfect cell, with the atoms held. Those are the states that were stable in r²SCAN or might become so, and the hybrid hasn't tested any other charge. The valence-band top is the perfect cell's highest level, moved by HSE06's own step from its k-point to the true top, and the gap of 1.1 eV is HSE06's by our DFT code. The step from the perfect cell's highest filled level to the valence-band top is 0.48 eV, by two HSE06 runs in our DFT code on r²SCAN's structures: the perfect supercell at its one k-point, and the crystal's own cell on a k-mesh. Having only one k-point shifts that level, usually downwards through the exact exchange, and counting the step from it cancels that error.", "As the Fermi level rises through the gap, the defect's charge goes from +1 to −1, then −2. (+1/−1) lies 0.61 eV above the valence-band top and 0.54 eV below the conduction-band bottom. It takes more than one electron at once (negative U), and there the charge 0 lies 0.36 eV higher. (−1/−2) lies 1.06 eV above the valence-band top and 0.09 eV below the conduction-band bottom.", "Counting from the valence-band top, the study from r²SCAN's energies, in the same gap, has (+1/−1) at 0.49 eV; (−1/−2) at 0.98 eV.", "At a charge of +1, it has 3 Sr at 2.32 Å, where As had 4 Zn at 2.54 to 2.59 Å and 3 Sr at 3.14 Å (of which 4 Zn are now 3.46 to 3.79 Å away), and lies 1.0 Å off the site. At a charge of −1, it has 1 Zn at 1.84 Å and 3 Sr at 2.38 to 2.42 Å, where As had 4 Zn at 2.54 to 2.59 Å and 3 Sr at 3.14 Å (of which 3 Zn are now 3.59 to 4.20 Å away), and lies 1.4 Å off the site, and one Zn atom has moved 2.5 Å towards the defect's site. At a charge of −2, with one unpaired electron and 57% of the atoms' spin on three Zn and one O, it has 1 Zn at 1.87 Å and 3 Sr at 2.35 to 2.43 Å, where As had 4 Zn at 2.54 to 2.59 Å and 3 Sr at 3.14 Å (of which 3 Zn are now 3.49 to 4.26 Å away), and lies 1.5 Å off the site, and one Zn atom has moved 2.6 Å towards the defect's site.", "That near the conduction-band bottom, and at so high a charge, (−1/−2) may not lie in the gap at all, given the error of the correction for the cell's size.", "The remaining notes are on the crystal's structure and ground state.", "Learned potentials relaxed some other structures of this formula and put them higher, and DFT didn't calculate them, so one may still be lower.", "At its size, the gap in r²SCAN is typically 20 to 40% too narrow, by our tests, and can be under half the real one."]}, "run_times": {"this_property": ["Our DFT code, r²SCAN single point (5 atoms, 144 k-points): 5 s on 4 vCPUs (Intel Xeon 6975P-C).", "Our DFT code, HSE06 single point with band energies (5 atoms, 196 k-points, bands at 2 k-points): 94 s on 16 vCPUs (AMD EPYC 7R43).", "Our DFT code, r²SCAN single point with band energies (5 atoms, 196 k-points, bands at 4 k-points): 3 s on 4 vCPUs (Intel Xeon 6975P-C).", "Our DFT code, r²SCAN DFPT Γ-point phonons, permittivity and Born charges with their ground state (5 atoms, 375 k-points, further k-points of its own for the field's response): 43 s on 16 vCPUs (AMD EPYC).", "pydefect, finite-size charge corrections, 25 runs: 1 to 5 s each on 4 vCPUs, summing to 61 s.", "Our DFT code, HSE06 single point of the perfect supercell for the step to the valence-band top (50 atoms, 1 k-point): 58 s on 16 vCPUs (Intel Xeon).", "Our DFT code, HSE06 single point with band edges for the step to the valence-band top (5 atoms, 196 k-points): 10 s on 16 vCPUs (Intel Xeon).", "Its runs, timed or not, include those on the perfect crystal, and the semilocal search for the defect's structures."]}}